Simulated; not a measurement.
{"material": "amorphous Ta₅₄Hf₂₅Ti₆Te₁₅ oxide", "family": "optical oxide films and glasses", "design": {"base": "Ta", "second": "Ti", "second_percent": 6, "third": "Hf", "third_percent": 25, "fourth": "Te", "fourth_percent": 15}, "nominal_atomic_percent": {"Hf": 7.65, "O": 69.42, "Ta": 16.51, "Te": 4.59, "Ti": 1.83}, "method": "One cell of this glass, which learned potentials quenched from the melt and DFT then relaxed. One cell's values scatter about the glass's. Springs kept the hot anions from pairing. So fast a quench leaves more disorder than a real glass has, and the composition may really crystallise or unmix. VASP then calculated the cells in r²SCAN+rVV10 at one k-point, without spin. A cell counts as relaxed if no force is over 0.15 eV/Å. A learned potential proposes how the ions follow a strain or a field, and directions in which it slides are pinned. That can leave one cell's modulus a fifth too high. The moduli are Voigt's averages, an upper bound. Neighbours are counted within 1.32 times the cation's usual distance to its three nearest anions, and their means are over the cations. The mean bond length averages each kind of bond's median. The formation energy is from the elements' crystals and molecules, whose runs had their own cutoff and k-meshes, with no correction. The electrons' responses are plain r²SCAN's. The spectrum is of independent electrons on a finer mesh, with the empty bands raised by HSE06's shift. Tauc's line is fitted where α is 30,000 to 200,000 per cm, and no gap is given where it ends well below the cells' lowest transitions. The index is at 633 nm, from ε∞ in a finite field, with that spectrum's dispersion.", "check_against_measurements": {"summary": "Against measurements on dense films and bulk glasses of oxides and oxynitrides, this method's mean error, and its root-mean-square error in a change, were: density 1% low and 5% (45 cases); Young's modulus 18% low and 21% (29 cases); index 1% high and 3% (34 cases); dielectric constant κ 3% low and 37% (76 cases); Tauc gap 13% low and 23% (31 cases, and 1 with no value). Over amorphous materials of all sorts, they were 1% high and 2% for 50 bond lengths, and 1% high and 13% for 53 coordination numbers. No formation energy or thermal conductivity was compared.", "properties": {"density": {"bar": "met", "least_change_taken_as_resolved": "12%"}, "Young's modulus": {"bar": "missed, with an error in a change of 21% (23% among films), against a bar of 11% and 64% for predicting no change", "least_change_taken_as_resolved": "26%"}, "refractive index": {"bar": "missed, with an error in a change of 4.1% among films, against a bar of 3.5% and 19% for predicting no change", "least_change_taken_as_resolved": "7%"}, "dielectric constant κ": {"bar": "missed, with an error in a change of 37% (45% among films), against a bar of 15% and 90% for predicting no change", "least_change_taken_as_resolved": "57%"}, "Tauc gap": {"bar": "missed, with an error in a change of 23%, against a bar of 9% and 39% for predicting no change", "least_change_taken_as_resolved": "26%"}, "mean bond length": {"bar": "missed, with an error in a change of 2.7% among films, against a bar of 2% and 22% for predicting no change", "least_change_taken_as_resolved": "4%"}, "mean coordination number": {"bar": "missed, with an error in a change of 13% (15% among films), against a bar of 10% and 69% for predicting no change", "least_change_taken_as_resolved": "17%"}}}, "atoms_in_the_cell": {"Hf": 7, "O": 68, "Ta": 16, "Te": 5, "Ti": 2}, "density_g_per_cm3": 7.136, "youngs_modulus_gpa": 74.479, "mean_coordination": 5.5, "mean_bond_length_angstrom": 1.992, "formation_energy_ev_per_atom": -2.894, "bulk_modulus_gpa": 59.747, "shear_modulus_gpa": 28.818, "failures": [], "structure_from_the_learned_potential": {"cubic_cell_side_angstrom": 11.211, "positions_angstrom": {"Hf": [[6.08, 2.843, 5.217], [1.469, 10.642, 7.951], [10.121, 1.65, 9.206], [6.912, 9.536, 0.744], [7.968, 8.978, 6.083], [5.694, 5.939, 7.028], [8.596, 3.884, 10.951]], "O": [[9.158, 3.586, 9.017], [2.618, 5.235, 5.386], [2.411, 6.614, 9.046], [5.156, 2.9, 2.144], [8.113, 1.042, 9.08], [7.328, 5.359, 10.786], [6.681, 7.855, 7.153], [5.574, 10.073, 10.463], [1.993, 4.457, 0.405], [11.209, 10.701, 6.521], [4.137, 4.827, 7.748], [0.919, 7.06, 6.815], [6.527, 9.755, 4.922], [9.582, 8.235, 7.643], [2.668, 0.283, 9.359], [10.296, 4.803, 0.366], [10.993, 2.957, 2.289], [7.019, 2.615, 7.067], [9.932, 2.208, 11.133], [9.918, 5.379, 6.763], [2.824, 10.829, 6.513], [9.6, 5.454, 3.453], [7.421, 5.113, 7.74], [4.026, 7.366, 11.171], [4.128, 0.522, 1.207], [1.381, 7.52, 0.384], [1.741, 10.792, 2.555], [1.732, 1.987, 1.192], [8.433, 3.562, 5.181], [5.311, 9.558, 2.173], [8.34, 3.219, 2.383], [0.875, 6.213, 2.92], [10.497, 0.193, 2.181], [2.718, 3.892, 2.841], [8.831, 7.657, 4.912], [5.231, 1.133, 6.243], [4.194, 11.052, 3.871], [6.858, 0.314, 1.472], [5.911, 4.795, 5.444], [3.046, 9.828, 0.118], [1.185, 9.044, 9.112], [8.261, 11.061, 6.638], [0.593, 2.97, 9.797], [6.571, 7.572, 0.842], [10.281, 10.768, 9.447], [3.945, 8.937, 8.836], [0.3, 3.898, 4.653], [5.349, 1.084, 9.154], [9.074, 9.624, 0.623], [4.145, 2.747, 4.684], [4.646, 4.863, 0.577], [1.894, 1.551, 4.143], [1.335, 4.43, 7.708], [10.195, 1.656, 4.373], [9.709, 2.076, 7.092], [2.814, 8.342, 2.607], [5.709, 6.855, 9.21], [4.048, 7.149, 6.673], [7.727, 9.627, 2.702], [10.495, 8.246, 2.797], [7.054, 2.653, 0.08], [9.459, 10.279, 4.546], [3.831, 2.318, 10.782], [6.703, 1.375, 3.838], [0.741, 1.357, 8.092], [2.434, 2.413, 6.381], [6.191, 10.228, 7.663], [7.713, 9.058, 9.813]], "Ta": [[6.712, 0.871, 7.922], [3.395, 10.106, 2.015], [4.111, 0.364, 10.504], [2.556, 8.113, 10.146], [9.817, 3.533, 3.745], [6.832, 2.144, 1.844], [9.588, 9.889, 2.703], [5.691, 6.283, 11.049], [3.552, 3.381, 1.086], [2.718, 5.985, 7.21], [5.782, 8.823, 8.81], [2.208, 3.616, 4.617], [8.65, 3.918, 7.134], [0.369, 3.44, 0.452], [9.875, 0.551, 5.868], [3.54, 0.91, 5.356]], "Te": [[2.325, 6.663, 1.846], [10.695, 6.686, 7.935], [9.635, 9.104, 10.026], [2.073, 2.825, 8.338], [10.553, 6.902, 4.207]], "Ti": [[0.865, 1.191, 2.617], [6.164, 10.687, 3.497]]}}, "structure_relaxed_by_dft": {"cubic_cell_side_angstrom": 11.156, "positions_angstrom": {"Hf": [[6.076, 2.831, 5.174], [1.41, 10.58, 7.939], [10.06, 1.649, 9.151], [6.897, 9.454, 0.727], [7.921, 8.963, 6.075], [5.686, 5.911, 6.979], [8.545, 3.85, 10.992]], "O": [[9.079, 3.559, 9.006], [2.621, 5.267, 5.323], [2.394, 6.584, 9.006], [5.136, 2.87, 2.18], [8.059, 1.02, 9.032], [7.323, 5.336, 10.698], [6.677, 7.784, 7.119], [5.548, 9.997, 10.424], [2.029, 4.423, 0.377], [11.145, 10.614, 6.473], [4.125, 4.805, 7.7], [0.906, 7.039, 6.788], [6.484, 9.673, 4.884], [9.55, 8.192, 7.668], [2.565, 0.29, 9.362], [10.262, 4.798, 0.38], [10.971, 2.993, 2.284], [6.97, 2.62, 7.04], [9.907, 2.188, 11.088], [9.86, 5.376, 6.75], [2.788, 10.799, 6.519], [9.546, 5.479, 3.443], [7.368, 5.094, 7.753], [4.018, 7.31, 11.136], [4.07, 0.549, 1.227], [1.393, 7.46, 0.432], [1.673, 10.733, 2.558], [1.706, 1.96, 1.165], [8.385, 3.528, 5.139], [5.282, 9.512, 2.148], [8.327, 3.246, 2.261], [0.884, 6.161, 2.914], [10.393, 0.255, 2.122], [2.677, 3.829, 2.831], [8.836, 7.66, 4.917], [5.233, 1.103, 6.18], [4.15, 10.982, 3.846], [6.829, 0.285, 1.44], [5.915, 4.785, 5.391], [3.025, 9.777, 0.149], [1.134, 8.971, 9.104], [8.213, 11.047, 6.579], [0.569, 3.006, 9.7], [6.561, 7.498, 0.867], [10.245, 10.702, 9.335], [3.904, 8.934, 8.821], [0.275, 3.916, 4.671], [5.268, 1.009, 9.065], [9.055, 9.599, 0.589], [4.128, 2.745, 4.681], [4.652, 4.79, 0.583], [1.888, 1.538, 4.14], [1.324, 4.425, 7.633], [10.186, 1.666, 4.305], [9.659, 2.081, 7.043], [2.795, 8.295, 2.646], [5.667, 6.817, 9.164], [4.048, 7.156, 6.648], [7.694, 9.544, 2.68], [10.479, 8.219, 2.779], [6.968, 2.624, 0.044], [9.406, 10.273, 4.484], [3.824, 2.289, 10.691], [6.715, 1.356, 3.806], [0.723, 1.371, 8.022], [2.429, 2.422, 6.363], [6.211, 10.125, 7.58], [7.689, 9.005, 9.751]], "Ta": [[6.663, 0.85, 7.854], [3.358, 10.064, 2.067], [4.053, 0.325, 10.457], [2.544, 8.08, 10.125], [9.774, 3.564, 3.724], [6.804, 2.115, 1.816], [9.549, 9.848, 2.635], [5.673, 6.22, 11.005], [3.539, 3.297, 1.087], [2.715, 5.98, 7.172], [5.756, 8.762, 8.772], [2.196, 3.616, 4.622], [8.596, 3.902, 7.129], [0.384, 3.435, 0.436], [9.842, 0.557, 5.804], [3.504, 0.907, 5.339]], "Te": [[2.346, 6.614, 1.875], [10.665, 6.63, 7.936], [9.609, 9.037, 9.944], [2.052, 2.832, 8.306], [10.527, 6.906, 4.195]], "Ti": [[0.815, 1.2, 2.622], [6.139, 10.615, 3.464]]}}, "run_times": ["melt and quench on the learned potential PET-MAD-S 1.6 (with VASP's single points, to correct its pressure), 6 runs (98 to 102 atoms): 6,262 to 8,311 s each on 4 vCPUs (AMD EPYC, Intel Xeon).", "r²SCAN+rVV10 relaxation in VASP, 6 runs (98 to 102 atoms): 548 to 2,011 s each on 16 vCPUs (AMD EPYC, Intel Xeon).", "r²SCAN response to a field in VASP, 4 runs (98 atoms): 985 to 2,641 s each on 16 vCPUs (AMD EPYC, Intel Xeon).", "r²SCAN+rVV10 force constants in VASP, 4 runs (98 atoms): 777 to 1,087 s each on 16 vCPUs (AMD EPYC).", "r²SCAN+rVV10 elastic constants in VASP, 5 runs (98 to 102 atoms): 1,099 to 1,535 s each on 16 vCPUs (AMD EPYC, Intel Xeon).", "HSE06 levels in VASP, 4 runs (98 atoms): 228 to 293 s each on 16 vCPUs (AMD EPYC).", "r²SCAN optical spectrum in VASP, 4 runs (98 atoms): 692 to 1,134 s each on 16 vCPUs (AMD EPYC, Intel Xeon).", "r²SCAN response to a field in VASP (again, by damped steps, as the Born charges had missed their sum rule) (98 atoms): 4,513 s on 16 vCPUs (AMD EPYC).", "r²SCAN+rVV10 elastic constants in VASP, with no result: 1,479 s on 16 vCPUs (AMD EPYC)."]}